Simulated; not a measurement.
{"formula": "EuGe2O5", "space_group": "C2/c", "property": "plasma frequency and Fermi velocity", "method": {"name": "r²SCAN", "program": "The DFT code and BoltzTraP2 26.3.1", "known_error": "In our tests on 28 metals, its plasma frequencies missed the measured ones by 13% in the median and were mostly too high, most of all in the magnets Fe and FeSn, at 1.7 and 2.6 times the measured."}, "notes": ["BoltzTraP2 interpolated the bands from 327 irreducible k-points. The sums over the Fermi surface are at 300 K, without spin–orbit coupling. The plasma frequency is Drude's, unscreened. All electrons are taken to have one mean free path λ, which isn't calculated. Correlations that make electrons heavier are left out.", "These are the figures of the magnetic order that is given, and can change much with that order.", "The remaining notes are on the crystal's structure and ground state.", "r²SCAN puts Eu's filled 4f levels too high, which narrows the gap of a compound of divalent Eu or closes it, and its volume can be 5% too small.", "Without a U, r²SCAN can turn an insulating oxide or halide with moments into a metal.", "r²SCAN can choose the wrong magnetic order in a metal."], "caution": "The crystal's structure or ground state is in some doubt; see the notes after the results.", "structure": {"cell": {"a": 6.699, "b": 9.022, "c": 6.939, "beta": 112.45}, "sites": [["Eu", "4e", 0, 0.3336, 0.25], ["Ge", "4a", 0, 0, 0], ["Ge", "4e", 0, 0.6881, 0.25], ["O", "4e", 0, 0.0646, 0.25], ["O", "8f", 0.1009, 0.1988, 0.6001], ["O", "8f", 0.1946, 0.4317, 0.926]], "relaxed_in": "r²SCAN", "starting_structure": "a guess, made by putting other elements into another crystal's structure, and relaxing or resizing it with learned potentials"}, "values": {"plasma_frequency_eV": 1.43, "rms_fermi_velocity_1e5_m_per_s": 1.32, "resistivity_times_mean_free_path_1e-16_ohm_m2": 93.5, "lowest_plasma_frequency_eV": 1.34, "highest_plasma_frequency_eV": 1.5, "resistivity_times_mean_free_path_along_best_axis_1e-16_ohm_m2": 87.4, "resistivity_times_mean_free_path_along_worst_axis_1e-16_ohm_m2": 97.6, "spin_polarisation_of_current_percent": -63}, "ground_state": {"method": "r²SCAN", "program": "dft", "energy_above_hull_meV_per_atom": 20, "magnetic_order": "ferromagnetic", "kind_of_order_is_decided_in_this_method": false}, "notes_on_the_results": {"notes": ["The plasma frequency is 1.50 eV at 7° from c, 1.46 along b and 1.34 at 7° from the normal to the bc plane, with a root mean square of 1.43.", "The resistivity times λ is 87.4 × 10⁻¹⁶ Ω m² at 8° from the normal to the ab plane, 96.2 along b and 97.6 at 8° from a, with a harmonic mean of 93.5.", "The mean plasma frequency is 0.62 eV for the majority spin and 1.29 eV for the minority spin, which add in squares. In these sums the two spins have 0.53 and 0.02 states per eV and atom, with root-mean-square velocities of 0.58 and 6.58 × 10⁵ m/s. With one relaxation time, the current's spin polarisation is 63%, in favour of the minority spin.", "The remaining notes are on the crystal's structure and ground state.", "Going by its formulas, the lowest mixture of competing phases holds more trivalent Eu than the crystal does. r²SCAN binds that ion too weakly, and so puts the crystal too low against that mixture.", "The magnetic order is undecided, since the lowest states are too close to rank with confidence."]}, "run_times": {"this_property": ["r²SCAN single point with band energies, 3 runs (16 atoms, 576 k-points, spin-polarised): from 30 s (bands at 327 k-points) to 71 s (bands at 320 k-points) on 16 vCPUs, summing to 2.5 min.", "BoltzTraP2, band interpolation and Boltzmann transport, 2 runs (16 atoms, 16 bands): 11 s (327 irreducible k-points) and 13 s (114 irreducible k-points) on 4 vCPUs (AMD EPYC).", "Together these used 41 vCPU-minutes."]}}